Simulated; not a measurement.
{"formula": "BaSb2O6", "space_group": "P-31m", "property": "surface energy and band edges", "of": {"face": "(1 0 -1 1)", "termination": "2 O, with Sb at 0.51 Å beneath it as cut"}, "method": {"name": "r²SCAN on a slab, with HSE06 for the band edges that are marked so", "program": "dft", "known_error": "In our tests on ten faces, ionisation energies were on average 0.4 eV off in HSE06 and 0.8 in r²SCAN, and up to 1.1 and 1.7 too low (MgO), and seven faces' affinities 0.3 and 0.4 eV off on average, and up to 0.9 and 1.2; the surface energy is untested."}, "notes": ["The band edges are the crystal's own, and leave out the face's states in the gap.", "The cut breaks 5.1 Ba–O (2.72 Å) and 5.1 Sb–O (2.00 Å) bonds per nm², for the two new faces together.", "The slab is bare and stoichiometric. A learned potential (PET-OMat) chose its cut and starting positions, from which r²SCAN relaxed it, with its middle held. A reconstruction may have been missed.", "The values leave out spin–orbit coupling.", "The remaining notes are on the crystal's structure and ground state.", "The gap in r²SCAN is typically 20 to 30% too narrow, by our tests."], "caution": "The crystal's structure or ground state is in some doubt; see the notes after the results.", "structure": {"cell": {"a": 5.323, "c": 5.808}, "sites": [["Ba", "1a", 0, 0, 0], ["Sb", "2d", "1/3", "2/3", 0.5], ["O", "6k", 0.3851, 0, 0.6928]], "relaxed_in": "r²SCAN", "starting_structure": "a measured one from the Crystallography Open Database", "slab": {"atoms": 45, "thickness_A": 18.1, "surface_cell": {"a": 5.32, "b": 7.88, "gamma": 70.3}}}, "values": {"surface_energy_J_per_m2": 0.87, "ionisation_energy_eV": 7.72, "electron_affinity_eV": 3.93, "ionisation_energy_hse06_eV": 8.49, "electron_affinity_hse06_eV": 3.67, "gap_at_face_eV": 3.08, "filled_surface_states_above_valence_top_eV": 0.71, "tensile_surface_stress_averaged_over_directions_N_per_m": 0.8, "outer_atoms_move_out_from_slab_middle_A": {"O": -0.06}}, "ground_state": {"method": "r²SCAN", "program": "dft", "energy_above_hull_meV_per_atom": 0, "magnetic_order": "none"}, "notes_on_the_results": {"notes": ["The remaining notes are on the crystal's structure and ground state.", "Learned potentials relaxed some other structures of this formula and put them higher, and DFT didn't calculate them, so one may still be lower."]}, "run_times": {"this_property": ["The learned potential PET-OMat, first guess at the structure, which DFT may not use (9 atoms): 7 s on 4 vCPUs (AMD EPYC).", "The learned potential PET-OMat, screening and relaxations of candidate slabs, 3 runs (at most 128 atoms): from 52 s (1 face) to 9.9 min (13 faces) on 16 vCPUs, summing to 12 min.", "r²SCAN relaxation in a fixed cell (27 atoms, 12 k-points, cell with vacuum, 5 steps): 4 s on one H100 GPU.", "r²SCAN relaxation in a fixed cell, 4 runs (cell with vacuum): from 29 s (45 atoms, 12 k-points, 6 steps) to 67 s (90 atoms, 8 k-points, 6 steps) on 16 vCPUs (AMD EPYC), summing to 2.8 min.", "r²SCAN relaxation in a fixed cell (54 atoms, 8 k-points, cell with vacuum, 7 steps): 82 s on 4 vCPUs (AMD EPYC).", "r²SCAN single point, 6 runs: from 8 s (9 atoms, 84 k-points) to 38 s (54 atoms, 12 k-points, cell with vacuum) on 4 vCPUs, summing to 2.0 min.", "r²SCAN single point, 6 runs (cell with vacuum): from 14 s (54 atoms, 6 k-points) to 40 s (90 atoms, 8 k-points) on 16 vCPUs (AMD EPYC), summing to 2.3 min.", "r²SCAN single point with band energies, 3 runs (cell with vacuum): from 36 s (45 atoms, 12 k-points, bands at 29 k-points) to 93 s (90 atoms, 8 k-points, bands at 22 k-points) on 16 vCPUs (AMD EPYC), summing to 3.1 min.", "r²SCAN single point with band energies (9 atoms, 4×4×4 k-mesh, bands at 1 k-point): 6 s on 4 vCPUs (AMD EPYC).", "HSE06 single point with band energies (9 atoms, 4×4×4 k-mesh, bands at 2 k-points): 13 s on 16 vCPUs (AMD EPYC).", "HSE06 single point, 3 runs (6 k-points, cell with vacuum): from 3.6 min (27 atoms) to 15 min (54 atoms) on 16 vCPUs (AMD EPYC), summing to 34 min.", "Together these used 15 vCPU-hours and 4 s of an H100.", "These runs were for 3 cuts of its faces together."]}}